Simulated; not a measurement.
{"formula": "ScNi2Ga", "space_group": "P6_3/mmc", "property": "Bader charges", "method": {"name": "r²SCAN, with Bader's analysis of the density", "program": "our DFT code", "known_error": "In our tests on over 100 crystals, our DFT code's and VASP's mean charges of an element differed by 0.01 e in the median, and by about 0.3 e at most, in perchlorates, where our DFT code's match a calculation with all the electrons."}, "notes": ["A Bader charge is not an oxidation state: in a salt it's usually smaller, and in an alloy it also counts how the atoms share the space.", "Our own script averages the atoms' charges, and gives any maximum of the density on a bond between two like atoms of a non-metal or metalloid to those atoms.", "Electrons between the atoms, as in an electride, count as an atom's unless the density has a maximum there."], "values": {"mean_charges_e": {"Sc": 1.59, "Ni": -0.78, "Ga": -0.03}, "mean_basin_volumes_Å3": {"Sc": 10.6, "Ni": 15.5, "Ga": 15.5}}, "structure": {"cell": {"a": 4.047, "c": 8.042}, "sites": [["Sc", "2c", "1/3", "2/3", 0.25], ["Ni", "4f", "1/3", "2/3", 0.58], ["Ga", "2a", 0, 0, 0]], "relaxed_in": "r²SCAN", "starting_structure": "a calculated one from the Open Quantum Materials Database"}, "ground_state": {"method": "r²SCAN", "program": "our DFT code", "energy_above_hull_meV_per_atom": 19, "magnetic_order": "none"}, "run_times": {"this_property": ["Our DFT code, r²SCAN single point with Bader charges (8 atoms, 864 k-points): 20 s on 4 vCPUs (AMD EPYC)."]}}